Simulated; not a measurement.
{"formula": "Tl2Cd2TeO6", "space_group": "C2/m", "property": "band gap", "method": {"name": "HSE06, without phonons or spin–orbit coupling, but for the values that name the coupling", "program": "dft", "known_error": "In our tests on 150 semiconductors to which it gave 1 to 4 eV, HSE06 missed the measured gap by 0.3 eV on average, and was up to about 1 eV too narrow in ionic ones."}, "notes": ["HSE06's band edges were sought on its k-mesh, at points where the ground state's bands lie at or near their edges, and where its own levels pointed to a narrower gap. So a place that symmetry doesn't fix is usually taken from those bands, and is only rough.", "The change that spin–orbit coupling makes to the gap is from HSE06 made self-consistent with it.", "In our tests on 16 gaps under 4 eV, HSE06 with the coupling was 0.2 eV narrower than measured on average, and it can be 1 eV narrower in an ionic crystal.", "Coordinates of k are in the reciprocal axes of the conventional cell."], "structure": {"cell": {"a": 5.765, "b": 9.859, "c": 6.69, "beta": 106.25}, "sites": [["Tl", "4g", 0, 0.173, 0], ["Cd", "4h", 0, 0.336, 0.5], ["Te", "2c", 0, 0, 0.5], ["O", "4i", 0.2181, 0, 0.3207], ["O", "8j", 0.1994, 0.1422, 0.6652]], "relaxed_in": "r²SCAN", "starting_structure": "a calculated one, made by putting other elements into a structure from the Materials Project or the Crystallography Open Database and relaxing it with the learned potential PET-OMat"}, "values": {"band_gap_eV": 2.14, "gap_type": "indirect", "valence_top_at": "near k = (0.1, 0, 0.1)", "conduction_bottom_at": "zone-boundary point k = (0, 0, 0.5)", "least_direct_gap_eV": 2.54, "least_direct_gap_at": "zone-boundary point k = (0, 0, 0.5)", "band_gap_with_spin_orbit_eV": 2.08, "least_direct_gap_with_spin_orbit_eV": 2.47}, "ground_state": {"method": "r²SCAN", "program": "dft", "energy_above_hull_meV_per_atom": 38, "band_gap_eV": 1.58, "band_gap_with_spin_orbit_eV": 1.52, "magnetic_order": "none"}, "run_times": {"this_property": ["HSE06 single point with band energies, 2 runs (11 atoms): 10 s (3×3×3 k-mesh, bands at 2 k-points) and 25 s (48 k-points, bands at 7 k-points) on 16 vCPUs.", "HSE06+SOC single point with band energies (11 atoms, 3×3×3 k-mesh, bands at 2 k-points): 77 s on 16 vCPUs (Intel Xeon).", "Together these used 30 vCPU-minutes."]}}